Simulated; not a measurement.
{"formula": "CrTa3(PO4)6", "space_group": "R3", "property": "relaxed structure and formation energy", "method": {"name": "r²SCAN+U (U = 1 eV on Cr)", "program": "dft", "known_error": "On oxides and halides with a U in our tests, it missed measured formation enthalpies by 0.03 eV per atom and volumes by 1% on average. Its competing phases and elements may have used any of our builds. Put on one zero, their energies agreed within 0.13 meV per atom in nine of ten, but about one magnetic run in fifty ended in another state."}, "notes": ["A learned potential took the relaxation's first steps, and DFT finished it. No distortion of lower symmetry was looked for, except any that an order of spins or orbitals brings, so the crystal may be unstable against one.", "The values with spin–orbit coupling rest on a further run, with no atom moved and the spins started along c. All the others leave it out.", "The hull is built from a list of measured and predicted phases of these elements, in the same method. Most of those were relaxed by a learned potential and then loosely by DFT, which in a few left the potential's cell as it was.", "The energies of the metals with a U, and of O₂, F₂ and Cl₂, each have a shift that is fitted to measured formation enthalpies.", "A label such as Ta1 counts that element's sites, in the structure's order.", "The formation energy is relative to Cr's fitted energy, bcc Ta, black P (measured enthalpies usually start from red P or else from white P, which lies higher) and O₂'s fitted energy.", "Our list of phases has no other structure of this formula, so none was compared.", "In our tests on oxides, the gap in r²SCAN with a U missed measured ones by 0.5 eV on average, and was about as often too wide as too narrow.", "r²SCAN+U can choose the wrong magnetic order, or give one to a crystal that really has none."], "caution": "Some of these results are doubtful; see the notes after them.", "structure": {"cell": {"a": 8.597, "c": 22.245}, "sites": [["Cr", "3a", 0, 0, 0.0007], ["Ta", "3a", 0, 0, 0.2158], ["Ta", "3a", 0, 0, 0.4986], ["Ta", "3a", 0, 0, 0.7132], ["P", "9b", 0.0041, 0.2795, 0.104], ["P", "9b", 0.0078, 0.7176, 0.6073], ["O", "9b", 0.0115, 0.8194, 0.2649], ["O", "9b", 0.0155, 0.8235, 0.5504], ["O", "9b", 0.0492, 0.2107, 0.7608], ["O", "9b", 0.0576, 0.2098, 0.0511], ["O", "9b", 0.1525, 0.4749, 0.1158], ["O", "9b", 0.1608, 0.4725, 0.8289], ["O", "9b", 0.1818, 0.7223, 0.6156], ["O", "9b", 0.1749, 0.7113, 0.3272]], "relaxed_in": "r²SCAN+U (U = 1 eV on Cr)", "before_relaxation": {"source": "a guess, made by putting other elements into another crystal's structure, and relaxing or resizing it with learned potentials", "space_group": "R3", "cell": {"a": 8.658, "c": 22.126}, "sites": [["Cr", "3a", 0, 0, 0], ["Ta", "3a", 0, 0, 0.2149], ["Ta", "3a", 0, 0, 0.4986], ["Ta", "3a", 0, 0, 0.7134], ["P", "9b", 0.0019, 0.2788, 0.104], ["P", "9b", 0.0069, 0.7173, 0.607], ["O", "9b", 0.0273, 0.8277, 0.263], ["O", "9b", 0.0275, 0.8314, 0.551], ["O", "9b", 0.0356, 0.2042, 0.762], ["O", "9b", 0.0451, 0.206, 0.0499], ["O", "9b", 0.1591, 0.4674, 0.1167], ["O", "9b", 0.1676, 0.4684, 0.8277], ["O", "9b", 0.1699, 0.7044, 0.6155], ["O", "9b", 0.1717, 0.706, 0.3274]]}}, "values": {"formation_energy_eV_per_atom": -2.757, "energy_above_hull_meV_per_atom": 0, "band_gap_eV": 3.44, "gap_is_direct": true, "least_direct_gap_eV": 3.44, "density_g_per_cm3": 4.07, "volume_Å3_per_atom": 13.96, "magnetic_order": "ferromagnetic", "kind_of_order_is_decided_in_this_method": false, "net_moment_μB_per_formula_unit": 3.0, "formation_energy_with_spin_orbit_eV_per_atom": -2.756, "band_gap_with_spin_orbit_eV": 3.37, "dimensions_of_bonding": 3, "is_polar": true, "nearest_neighbours_Å": {"P–O": 1.49, "Ta–O": 1.94, "Cr–O": 1.97}, "neighbours": {"Cr": "6 O at 1.97 Å [CrO₆ octahedron]", "Ta1, Ta2 and Ta3": "6 O at 1.94 to 1.98 Å [TaO₆ octahedron]", "P1 and P2": "4 O at 1.49 to 1.55 Å", "O1, O2, O3, O5, O6 and O8": "1 P at 1.54 to 1.55 Å and 1 Ta at 1.94 to 1.98 Å (P–O–Ta 151 to 160°)", "O4 and O7": "1 P at 1.49 Å and 1 Cr at 1.97 Å (P–O–Cr 146 to 148°)"}, "lowest_mixture_of_other_formulas": [{"formula": "TaO(PO4)", "space_group": "Pnma", "share_of_atoms": 0.618, "formation_energy_eV_per_atom": -2.917, "structure_is_from": "the Materials Project"}, {"formula": "CrP3O9", "space_group": "P2_1/c", "share_of_atoms": 0.382, "formation_energy_eV_per_atom": -2.431, "structure_is_from": "the Materials Project"}], "energy_above_that_mixture_meV_per_atom": -26}, "notes_on_the_results": {"notes": ["Through its 6 O, Cr shares corners with 6 P. Through its 6 O, each Ta shares corners with 6 P. Through its 4 O, each P shares corners with 1 Cr and 3 Ta.", "The relaxed crystal is itself among the listed phases, one built by analogy with a form of CrNb₃P₆O₂₄.", "The magnetic order is undecided, since the lowest states are too close to rank with confidence. The spins lie 8.6 Å or more apart and hardly couple, so they would be paramagnetic at all but the lowest temperatures.", "Occupations of the d shells' natural orbitals, out of 1 for each spin, with U = 1 eV on Cr: Cr, majority 0.97 × 3, 0.26 × 2 and minority 0.21 × 2, 0.08 × 3.", "The band gap is direct, at the zone-boundary point k = (0, 0.5, 1). Both edges of the gap belong to the majority spin. Here k is in the reciprocal axes of the conventional cell."]}, "run_times": {"relaxation_and_ground_state": ["The learned potential PET-OMat, first guess at the structure, which DFT may not use (34 atoms): 16 s on 4 vCPUs (Intel Xeon).", "r²SCAN+U single point, 8 runs (spin-polarised): from 12 s (34 atoms, 25 k-points, light settings) to 68 s (68 atoms, 49 k-points) on 16 vCPUs (AMD EPYC), summing to 4.0 min.", "r²SCAN+U single point (34 atoms, 25 k-points, light settings): 28 s on 4 vCPUs (AMD EPYC).", "r²SCAN+U relaxation (34 atoms, 25 k-points, spin-polarised, 7 steps): 37 s on 16 vCPUs (AMD EPYC).", "r²SCAN+U single point with band energies, 3 runs (34 atoms, spin-polarised): from 18 s (16 k-points, bands at 12 k-points) to 83 s (98 k-points, bands at 49 k-points) on 16 vCPUs (AMD EPYC), summing to 2.8 min.", "r²SCAN+U+SOC single point with band energies (34 atoms, 16 k-points, bands at 12 k-points): 3.2 min on 16 vCPUs (AMD EPYC).", "Together these used 2.9 vCPU-hours."]}}